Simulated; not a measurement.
{"material": "amorphous Hf₄₆La₃₄Al₂₀ oxynitride with 12% N", "family": "amorphous high-κ oxides", "design": {"base": "Hf", "second": "La", "second_percent": 34, "third": "Al", "third_percent": 20, "fourth": null, "fourth_percent": 0, "nitrogen": 12}, "nominal_atomic_percent": {"Al": 7.6, "Hf": 17.48, "La": 12.92, "N": 7.44, "O": 54.57}, "method": "One cell of this glass, which learned potentials quenched from the melt and DFT then relaxed. One cell's values scatter about the glass's. Springs kept the hot anions from pairing. So fast a quench leaves more disorder than a real glass has, and the composition may really crystallise or unmix. VASP then calculated the cells in r²SCAN+rVV10 at one k-point, without spin. A cell counts as relaxed if no force is over 0.15 eV/Å. A learned potential proposes how the ions follow a strain or a field, and directions in which it slides are pinned. That can leave one cell's modulus a fifth too high. The moduli are Voigt's averages, an upper bound. Neighbours are counted within 1.32 times the cation's usual distance to its three nearest anions, and their means are over the cations. The mean bond length averages each kind of bond's median. The formation energy is from the elements' crystals and molecules, whose runs had their own cutoff and k-meshes, with no correction. The electrons' responses are plain r²SCAN's. The spectrum is of independent electrons on a finer mesh, with the empty bands raised by HSE06's shift. Tauc's line is fitted where α is 30,000 to 200,000 per cm, and no gap is given where it ends well below the cells' lowest transitions. The index is at 633 nm, from ε∞ in a finite field, with that spectrum's dispersion.", "check_against_measurements": {"summary": "Against measurements on dense films and bulk glasses of oxides and oxynitrides, this method's mean error, and its root-mean-square error in a change, were: density 1% low and 5% (45 cases); Young's modulus 18% low and 21% (29 cases); index 1% high and 3% (34 cases); dielectric constant κ 3% low and 37% (76 cases); Tauc gap 13% low and 23% (31 cases, and 1 with no value). Over amorphous materials of all sorts, they were 1% high and 2% for 50 bond lengths, and 1% high and 13% for 53 coordination numbers. No formation energy or thermal conductivity was compared.", "properties": {"density": {"bar": "met", "least_change_taken_as_resolved": "12%"}, "Young's modulus": {"bar": "missed, with an error in a change of 21% (23% among films), against a bar of 11% and 64% for predicting no change", "least_change_taken_as_resolved": "26%"}, "refractive index": {"bar": "missed, with an error in a change of 4.1% among films, against a bar of 3.5% and 19% for predicting no change", "least_change_taken_as_resolved": "7%"}, "dielectric constant κ": {"bar": "missed, with an error in a change of 37% (45% among films), against a bar of 15% and 90% for predicting no change", "least_change_taken_as_resolved": "57%"}, "Tauc gap": {"bar": "missed, with an error in a change of 23%, against a bar of 9% and 39% for predicting no change", "least_change_taken_as_resolved": "26%"}, "mean bond length": {"bar": "missed, with an error in a change of 2.7% among films, against a bar of 2% and 22% for predicting no change", "least_change_taken_as_resolved": "4%"}, "mean coordination number": {"bar": "missed, with an error in a change of 13% (15% among films), against a bar of 10% and 69% for predicting no change", "least_change_taken_as_resolved": "17%"}}}, "known_limit": "In the comparison with measurements, five of nine films with much La or Zr had a calculated κ of 1.6 to 1.8 times the measured one, though two of LaLuO₃ had a third too little. So a rise in κ that comes from adding either may not be real.", "atoms_in_the_cell": {"Al": 7, "Hf": 18, "La": 13, "N": 8, "O": 54}, "density_g_per_cm3": 7.302, "youngs_modulus_gpa": 113.062, "mean_coordination": 5.895, "mean_bond_length_angstrom": 2.225, "formation_energy_ev_per_atom": -3.367, "bulk_modulus_gpa": 106.418, "shear_modulus_gpa": 42.732, "failures": [], "structure_from_the_learned_potential": {"cubic_cell_side_angstrom": 11.23, "positions_angstrom": {"Al": [[6.481, 6.813, 6.942], [8.84, 1.256, 5.457], [4.398, 7.941, 8.776], [2.284, 3.727, 0.637], [0.804, 8.473, 5.043], [0.9, 9.592, 10.805], [9.714, 9.595, 9.823]], "Hf": [[0.476, 6.657, 1.423], [8.545, 6.393, 8.855], [6.602, 6.524, 4.12], [3.412, 0.675, 2.298], [2.946, 3.25, 8.535], [2.492, 8.745, 2.494], [3.907, 6.546, 0.535], [6.312, 0.404, 4.344], [7.885, 7.138, 0.516], [6.848, 9.256, 9.54], [8.611, 9.349, 6.619], [8.458, 1.01, 8.662], [4.346, 8.467, 5.458], [3.803, 0.035, 10.052], [5.729, 9.081, 2.123], [4.777, 3.582, 2.668], [0.411, 0.358, 4.144], [1.243, 3.395, 3.416]], "La": [[2.863, 5.438, 5.688], [1.088, 6.792, 8.669], [7.182, 0.806, 0.835], [9.31, 9.043, 3.011], [0.776, 10.967, 7.887], [9.906, 6.267, 5.758], [11.131, 1.017, 0.96], [10.312, 4.026, 10.536], [11.027, 3.183, 7.078], [3.635, 1.185, 5.966], [6.131, 4.167, 10.738], [8.484, 3.619, 2.792], [6.208, 3.368, 7.205]], "N": [[8.289, 5.385, 10.652], [3.942, 4.422, 0.883], [5.161, 6.466, 5.786], [8.607, 8.139, 10.055], [4.787, 1.621, 3.442], [6.234, 7.484, 8.6], [1.874, 10.982, 10.226], [6.945, 10.631, 2.662]], "O": [[7.899, 1.94, 4.141], [5.074, 7.801, 3.585], [3.385, 6.954, 9.854], [9.429, 7.702, 7.547], [4.561, 0.612, 0.589], [6.655, 9.044, 0.325], [9.778, 10.474, 8.104], [10.118, 8.733, 5.223], [0.37, 6.06, 10.77], [7.323, 7.703, 2.525], [4.041, 10.108, 2.939], [6.122, 4.69, 3.556], [3.128, 4.168, 3.747], [10.585, 1.161, 5.69], [9.237, 2.399, 0.819], [8.518, 5.675, 4.075], [5.095, 10.304, 5.404], [0.217, 8.924, 9.311], [3.836, 3.402, 6.569], [7.292, 10.33, 7.87], [8.516, 2.162, 6.934], [1.628, 10.75, 2.476], [1.759, 4.709, 7.709], [5.904, 6.391, 0.551], [8.194, 10.853, 5.3], [2.606, 8.241, 4.55], [7.434, 7.855, 5.719], [10.2, 5.198, 8.371], [0.47, 8.064, 3.248], [4.747, 9.591, 9.466], [1.608, 1.888, 7.464], [4.009, 8.516, 1.057], [8.243, 10.875, 10.217], [9.708, 7.061, 1.512], [2.493, 6.656, 2.048], [0.836, 4.491, 1.635], [4.7, 4.094, 8.967], [3.921, 1.357, 8.614], [2.17, 2.241, 1.623], [0.445, 4.371, 4.978], [1.741, 3.362, 10.246], [0.856, 7.096, 6.195], [1.124, 10.227, 5.52], [2.011, 1.601, 4.223], [3.467, 8.218, 7.311], [10.898, 2.225, 3.112], [10.527, 10.199, 0.075], [10.21, 1.912, 9.126], [7.094, 2.21, 9.435], [6.508, 3.0, 1.516], [1.304, 8.416, 0.75], [7.624, 5.467, 7.217], [10.241, 11.026, 2.843], [5.88, 1.523, 6.078]]}}, "structure_relaxed_by_dft": {"cubic_cell_side_angstrom": 11.203, "positions_angstrom": {"Al": [[6.481, 6.807, 6.886], [8.849, 1.245, 5.423], [4.395, 7.871, 8.719], [2.27, 3.726, 0.64], [0.819, 8.469, 5.066], [0.868, 9.569, 10.789], [9.671, 9.585, 9.775]], "Hf": [[0.449, 6.641, 1.435], [8.508, 6.387, 8.815], [6.594, 6.49, 4.087], [3.406, 0.656, 2.337], [2.936, 3.233, 8.529], [2.453, 8.721, 2.501], [3.88, 6.535, 0.535], [6.313, 0.388, 4.368], [7.869, 7.155, 0.503], [6.791, 9.276, 9.501], [8.592, 9.335, 6.619], [8.426, 1.042, 8.612], [4.343, 8.438, 5.405], [3.777, 11.201, 10.073], [5.689, 9.048, 2.107], [4.777, 3.554, 2.672], [0.419, 0.336, 4.13], [1.267, 3.372, 3.416]], "La": [[2.847, 5.448, 5.691], [1.093, 6.789, 8.644], [7.208, 0.773, 0.88], [9.231, 9.016, 3.081], [0.742, 10.999, 7.875], [9.897, 6.262, 5.73], [11.163, 1.007, 0.945], [10.283, 4.012, 10.489], [10.997, 3.185, 7.047], [3.642, 1.146, 5.982], [6.118, 4.158, 10.715], [8.487, 3.617, 2.768], [6.19, 3.407, 7.146]], "N": [[8.275, 5.399, 10.631], [3.943, 4.414, 0.883], [5.166, 6.422, 5.741], [8.552, 8.145, 9.996], [4.786, 1.61, 3.477], [6.241, 7.463, 8.55], [1.842, 10.994, 10.279], [6.933, 10.567, 2.688]], "O": [[7.903, 1.926, 4.115], [5.033, 7.739, 3.558], [3.377, 6.914, 9.818], [9.409, 7.687, 7.525], [4.567, 0.555, 0.626], [6.618, 9.091, 0.311], [9.731, 10.453, 8.09], [10.144, 8.792, 5.268], [0.365, 6.05, 10.75], [7.273, 7.692, 2.502], [4.011, 10.06, 3.002], [6.145, 4.64, 3.556], [3.132, 4.165, 3.753], [10.584, 1.115, 5.707], [9.259, 2.406, 0.801], [8.539, 5.694, 4.002], [5.1, 10.27, 5.437], [0.213, 8.922, 9.278], [3.824, 3.377, 6.563], [7.257, 10.34, 7.832], [8.518, 2.179, 6.881], [1.608, 10.72, 2.464], [1.754, 4.696, 7.708], [5.873, 6.426, 0.554], [8.195, 10.82, 5.279], [2.588, 8.184, 4.541], [7.436, 7.844, 5.66], [10.159, 5.178, 8.321], [0.442, 8.027, 3.286], [4.679, 9.537, 9.396], [1.618, 1.894, 7.434], [3.953, 8.524, 1.046], [8.173, 10.885, 10.167], [9.67, 7.102, 1.501], [2.464, 6.643, 2.044], [0.814, 4.462, 1.641], [4.687, 4.09, 8.945], [3.887, 1.33, 8.647], [2.206, 2.243, 1.633], [0.429, 4.362, 4.96], [1.712, 3.342, 10.234], [0.855, 7.083, 6.205], [1.204, 10.219, 5.542], [2.045, 1.56, 4.193], [3.46, 8.084, 7.246], [10.903, 2.176, 3.135], [10.464, 10.208, 0.044], [10.218, 1.882, 9.064], [7.111, 2.296, 9.373], [6.495, 2.979, 1.502], [1.247, 8.404, 0.772], [7.63, 5.468, 7.139], [10.209, 10.973, 2.837], [5.9, 1.505, 6.097]]}}, "run_times": ["melt and quench on the learned potential PET-MAD-S 1.6 (with VASP's single points, to correct its pressure), 6 runs (100 atoms): 7,137 to 9,161 s each on 4 vCPUs (AMD EPYC).", "r²SCAN+rVV10 relaxation in VASP, 6 runs (100 atoms): 423 to 1,418 s each on 16 vCPUs (AMD EPYC, Intel Xeon).", "r²SCAN response to a field in VASP, 4 runs (100 atoms): 1,482 to 2,861 s each on 16 vCPUs (AMD EPYC, Intel Xeon).", "r²SCAN+rVV10 force constants in VASP, 4 runs (100 atoms): 850 to 1,511 s each on 16 vCPUs (AMD EPYC).", "r²SCAN+rVV10 elastic constants in VASP, with no result: 3,236 s on 16 vCPUs (Intel Xeon).", "HSE06 levels in VASP, 4 runs (100 atoms): 376 to 821 s each on 16 vCPUs (AMD EPYC, Intel Xeon).", "r²SCAN optical spectrum in VASP, 4 runs (100 atoms): 814 to 1,515 s each on 16 vCPUs (AMD EPYC).", "r²SCAN+rVV10 elastic constants in VASP, 5 runs (100 atoms): 1,217 to 1,998 s each on 16 vCPUs (AMD EPYC, Intel Xeon)."]}